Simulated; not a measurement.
{"formula": "CuZnSnO4", "space_group": "Imma", "property": "magnetic ground state among collinear orders", "method": {"name": "r²SCAN", "program": "dft", "known_error": "On insulators without a U in our tests, it told rightly whether a magnet has a net moment or is an antiferromagnet in 124 of 135, missed measured ordered moments by 0.4 μB on average, and gave an order to 9 of 22 that really have none. Its competing phases and elements may have used one too. Put on one zero, their energies agreed within 0.13 meV per atom in nine of ten, but about one magnetic run in fifty ended in another state."}, "notes": ["The moments are spins alone, and a site's is that within a sphere whose radius is about 0.4 of its atom's shortest bond.", "A label such as O1 counts that element's sites, in the structure's order.", "The values with spin–orbit coupling rest on a further run, with no atom moved and the spins started along c. All the others leave it out."], "caution": "Some of these results are doubtful; see the notes after them.", "values": {"magnetic_order": "antiferromagnetic", "kind_of_order_is_decided_in_this_method": true, "net_moment_μB_per_formula_unit": 0.0, "site_moments_μB": {"Cu": [0.67, -0.67], "O1": [0.15, -0.15, 0.0]}, "with_spin_orbit": {"sizes_of_spin_moments_μB": {"Cu": 0.67}}, "without_it_on_the_same_k_points": {"sizes_of_spin_moments_μB": {"Cu": 0.67}}, "list_of_orders": [{"order": "the ground state's order (spins opposed in half of the Cu–Cu pairs at 2.90 Å, half at 5.49 Å and all at 6.12 Å)", "energy_meV_per_magnetic_atom": -2.1}, {"order": "spins opposed in none of the Cu–Cu pairs at 2.90 Å, half at 5.49 Å and all at 6.12 Å", "energy_meV_per_magnetic_atom": -1.2}, {"order": "parallel spins", "energy_meV_per_magnetic_atom": 0}, {"order": "spins opposed in half of the Cu–Cu pairs at 2.90 Å, half at 5.49 Å and none at 6.12 Å", "energy_meV_per_magnetic_atom": 0.1}, {"order": "spins opposed in all of the Cu–Cu pairs at 2.90 Å, half at 5.49 Å and all at 6.12 Å", "energy_meV_per_magnetic_atom": 8.3}]}, "structure": {"cell": {"a": 5.798, "b": 6.123, "c": 9.111}, "sites": [["Cu", "4c", 0.25, 0.25, 0.25], ["Zn", "4e", 0, 0.25, 0.653], ["Sn", "4a", 0, 0, 0], ["O", "8h", 0, 0.0292, 0.2283], ["O", "8i", 0.2371, 0.25, 0.9851]], "relaxed_in": "r²SCAN", "starting_structure": "a calculated one from the Alexandria database"}, "ground_state": {"method": "r²SCAN", "program": "dft", "energy_above_hull_meV_per_atom": 40}, "notes_on_the_results": {"notes": ["By their coarse meshes of k-points, the list's energies can be several meV off.", "Spins are opposed in half of the Cu–Cu pairs at 2.90 Å. The spins form (110) layers 2.1 Å apart, two up and two down.", "This is the lowest state found from ten collinear starts. The list's distances and energies, per Cu, are from rougher runs with fewer k-points, on the structure relaxed from parallel spins. With the two compared states relaxed and with the full k-points, this state lies 2.6 meV per Cu below parallel spins. The list leaves out further states, from +0.2 up.", "Without a U, the gap in r²SCAN of a compound with moments on an open d shell can be several times too narrow."]}}